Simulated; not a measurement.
{"formula": "ScTiNiIr", "space_group": "F-43m", "property": "optical response and colour of a metal", "method": {"name": "r²SCAN", "program": "dft", "known_error": "In our tests on 21 metals, its reflectance near 633 nm missed the measured one by 4 percentage points in the median, but by 19 to 28 in copper, TiN and AuAl₂, and in an earlier test by 38 in VN."}, "notes": ["The spectrum is that of independent particles, without local fields or spin–orbit coupling. The free electrons' damping isn't calculated, but taken as 0.1 eV. The transitions between bands are smeared by 0.1 eV, and their lifetimes, which would smooth peaks and dips, are left out.", "A reflectance is a flat surface's at normal incidence, and the colour is that of its mirror reflection in daylight. They and ε are means over polarisations. The film is free-standing and has that mean ε, and the sunlight is AM1.5G. The sphere is far smaller than the wavelength, and a value for a range is a mean over photon energy. The dip is the lowest clear local minimum from 390 to 750 nm, and its place is only rough.", "These are the figures of the magnetic order that is given, and can change much with that order. The plasma energy and colour can be far off if the moments are false. Its magnetic order, with its orbitals, has less symmetry than the structure, and so adds to any difference between polarisations. Domains, or warmth, would average that part out.", "The lowest plasmon is taken as the first energy at which ε₁ rises through zero with an ε₂ under 2, or under 5 if that zero is sharp. The strongest peak of energy loss can lie far higher. Over 8 eV ε₁ often grazes zero, so the plasmon can be many eV wide, and another zero could have counted. Its energy hasn't been tested against measurement."], "caution": "The crystal's structure or ground state is in some doubt; see the notes after the results.", "structure": {"cell": {"a": 6.241}, "sites": [["Sc", "4a", 0, 0, 0], ["Ti", "4b", 0.5, 0.5, 0.5], ["Ni", "4c", 0.25, 0.25, 0.25], ["Ir", "4d", 0.75, 0.75, 0.75]], "relaxed_in": "r²SCAN", "starting_structure": "a calculated one from the Alexandria database"}, "values": {"unscreened_plasma_energy_of_free_electrons_eV": 2.67, "lowest_plasmon_eV": 14.37, "interband_onset_eV": null, "reflectance_percent": {"450 nm": 41, "550 nm": 42, "633 nm": 48, "650 nm": 49}, "permittivity_at_633_nm": {"ε1": -0.07, "ε2": 14}, "dip_in_reflectance": {"wavelength_nm": 480, "reflectance_percent": 38}, "interband_ε2": {"0.5 eV": 87, "0.75 eV": 61, "1 eV": 49, "1.25 eV": 29, "1.5 eV": 19, "2 eV": 14, "3 eV": 14, "5 eV": 14}, "plasmonic_quality_−ε1/ε2_at_633_nm": 0.0, "colour_CIELAB": {"L*": 71, "a*": 5, "b*": 3, "C*": 6}, "sunlight_absorbed_by_an_opaque_piece_percent": 44, "daylight_through_a_10_nm_film_percent": 34, "width_of_hyperbolic_range_eV": null, "absorption_of_a_small_sphere_in_water_um2_per_um3": {"400 to 700 nm": 14, "700 to 1350 nm": 6.0}, "mean_interband_ε2_from_800_to_2500_nm": 47}, "ground_state": {"method": "r²SCAN", "program": "dft", "energy_above_hull_meV_per_atom": 51, "magnetic_order": "antiferromagnetic"}, "notes_on_the_results": {"notes": ["The free electrons' plasma energy is 2.67 eV (2.7 at 45° from c, 2.7 at 35° from a and 2.5 at 55° from b). The mean ε₁ first rises through zero at 0.15 eV, but with an ε₂ of 354 that is too damped to count as a plasmon. The lowest zero that is sharp, or has little loss, is the plasmon at 14.37 eV.", "Up to 8 eV, the mean ε₂ of the transitions between bands has a local peak of 20 at 3.8 eV. It is already over 1 at 0.3 eV, the lowest energy that is looked at, so no onset is given. A clear window, in which it stays under 1 just above the plasmon, is looked for only where the plasmon lies under 5 eV.", "At 633 nm, by axis, ε is −0.95 + 14i at 55° from c, 0.38 + 15i at 45° from a and 0.38 + 15i at 35° from c.", "Between 0.5 and 5 eV, a small sphere of it in water absorbs with its most prominent peak at 2.23 eV, where its cross-section for each volume is 16 μm² per μm³ and ε is 2.7 + 12i for the polarisation that absorbs most. By 5 eV that cross-section has risen further, to 39. The sphere's plasmon needs ε₁ near −3.5 and a small ε₂.", "From 0.41 eV to 0.59 eV, ε₁ is negative for one polarisation and positive for another, and that is the widest of several such stretches. But to count as hyperbolic it has to be larger in size than ε₂ in both, and no such range is 0.05 eV wide. Within that stretch it comes nearest at 0.48 eV, where ε is −22 + 90i at 41° from b and 13 + 101i at 55° from c.", "The order of its spins splits polarisations that the structure makes alike, so its contrast between polarisations and any hyperbolic range may owe something to that order, and aren't given as values.", "The remaining notes are on the crystal's structure and ground state.", "Only some starts reach its moments, and DFT often gives such a metal moments that the real one lacks, so this one's may not be real."]}, "run_times": {"this_property": ["r²SCAN single point with independent-particle optics (8 atoms, 2,048 k-points, 137 bands, k·p interpolation between the k-points, spin-polarised): 2.9 min on 16 vCPUs (AMD EPYC)."]}}